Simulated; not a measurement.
{"formula": "Ba2UO2(PO4)2", "space_group": "P-1", "property": "relaxed structure and formation energy", "method": {"name": "r²SCAN", "program": "dft", "known_error": "On compounds of Pa to Cm in our tests, with or without rVV10, it missed over 50 measured formation enthalpies by 0.07 to 0.08 eV per atom and 147 volumes by 2.2% on average."}, "notes": ["The values with spin–orbit coupling rest on a further run, with no atom moved. All the others leave it out. With Pa to Cm we haven't tested the coupling's effect on the formation energy against measurement, and it can differ much between functionals and between programs.", "The hull is built from a list of measured and predicted phases of these elements, in the same method. Most of those were relaxed by a learned potential and then loosely by DFT, which in a few left the potential's cell as it was.", "In our tests the cohesive energies of Th to Cm missed by up to 1 eV per atom.", "A label such as Ba1 counts that element's sites, in the structure's order.", "The formation energy is relative to bcc Ba, α-U, black P (measured enthalpies usually start from red P or else from white P, which lies higher) and O₂ molecules.", "Uranium has no stable isotope, so this crystal is radioactive.", "Where empty 5f levels set the gap, that in r²SCAN can be far narrower than a hybrid functional's, and we haven't tested it against measurement.", "With spin–orbit coupling a gap in r²SCAN is usually too narrow, so it needn't be nearer the real one than the gap without."], "values": {"formation_energy_eV_per_atom": -3.11, "energy_above_hull_meV_per_atom": 0, "cohesive_energy_eV_per_atom": 6.09, "band_gap_eV": 2.52, "gap_is_direct": true, "least_direct_gap_eV": 2.52, "density_g_per_cm3": 5.12, "volume_Å3_per_atom": 15.89, "magnetic_order": "none", "formation_energy_with_spin_orbit_eV_per_atom": -3.117, "band_gap_with_spin_orbit_eV": 2.29, "least_direct_gap_with_spin_orbit_eV": 2.31, "dimensions_of_bonding": 3, "is_polar": false, "nearest_neighbours_Å": {"P–O": 1.51, "U–O": 1.8, "Ba–O": 2.63}, "neighbours": {"Ba1": "10 O at 2.73 to 3.06 Å [1 more O at 3.65 Å]", "Ba2": "8 O at 2.63 to 3.00 Å [1 more O at 3.47 Å]", "U": "7 O (2 at 1.80 and 5 at 2.31 to 2.52 Å, the nearest two 170° apart) [1 more O at 3.40 Å]", "P1 and P2": "4 O at 1.51 to 1.57 Å", "O1": "1 P at 1.53 Å and 3 Ba (2 at 2.81 and 1 at 2.96 Å)", "O2 and O7": "1 P at 1.51 Å and 2 Ba at 2.63 to 2.88 Å", "O3, O4, O5 and O6": "1 P at 1.55 to 1.57 Å, 1 U at 2.31 to 2.50 Å and 2 Ba at 2.79 to 3.06 Å", "O8": "1 P at 1.54 Å, 1 U at 2.52 Å and 1 Ba at 2.78 Å", "O9 and O10": "1 U at 1.80 Å and 1 Ba at 2.86 to 2.93 Å"}, "shortest_distances_of_other_pairs_Å": {"Ba–P": 3.4}, "lowest_mixture_of_other_formulas": [{"formula": "Ba2P2O7", "space_group": "Pnma", "share_of_atoms": 0.733, "formation_energy_eV_per_atom": -3.018, "structure_is_from": "the Materials Project"}, {"formula": "UO3", "space_group": "I4/mmm", "share_of_atoms": 0.267, "formation_energy_eV_per_atom": -3.24, "structure_is_from": "our own calculations"}], "energy_above_that_mixture_meV_per_atom": -32}, "measured": ["Measured at an unlisted temperature: a = 6.774 Å, b = 8.634 Å, c = 9.030 Å, α = 104.55°, β = 93.87° and γ = 112.13° (Wu et al., Inorganic Chemistry, 2014; COD 4340351). The relaxed volume is 2.4% larger. In the measured cell, the relaxed fractional coordinates put every atom within 0.24 Å of its measured place.", "Measured: volume 15.52 Å³/atom (293 K, diffraction)."], "structure": {"cell": {"a": 6.755, "b": 8.674, "c": 9.163, "alpha": 105.51, "beta": 94.42, "gamma": 110.27}, "sites": [["Ba", "2i", 0.15, 0.0455, 0.2609], ["Ba", "2i", 0.1844, 0.5803, 0.8066], ["U", "2i", 0.4974, 0.7462, 0.2876], ["P", "2i", 0.2089, 0.821, 0.5298], ["P", "2i", 0.2258, 0.3086, 0.0364], ["O", "2i", 0.0019, 0.8086, 0.9617], ["O", "2i", 0.0572, 0.7212, 0.6154], ["O", "2i", 0.1426, 0.7391, 0.3517], ["O", "2i", 0.2071, 0.008, 0.5735], ["O", "2i", 0.2471, 0.5017, 0.1016], ["O", "2i", 0.2546, 0.2855, 0.8656], ["O", "2i", 0.3934, 0.2733, 0.1268], ["O", "2i", 0.4421, 0.834, 0.5619], ["O", "2i", 0.4133, 0.388, 0.6269], ["O", "2i", 0.4298, 0.8676, 0.1735]], "relaxed_in": "r²SCAN", "before_relaxation": {"source": "a measured one from the Crystallography Open Database", "space_group": "P-1", "cell": {"a": 6.774, "b": 8.634, "c": 9.03, "alpha": 104.55, "beta": 93.87, "gamma": 112.13}, "sites": [["Ba", "2i", 0.1575, 0.0488, 0.2629], ["Ba", "2i", 0.1861, 0.582, 0.7966], ["U", "2i", 0.4956, 0.7468, 0.2809], ["P", "2i", 0.1993, 0.8168, 0.5302], ["P", "2i", 0.218, 0.3118, 0.033], ["O", "2i", 0.009, 0.8112, 0.9589], ["O", "2i", 0.0231, 0.7091, 0.602], ["O", "2i", 0.1539, 0.7428, 0.3507], ["O", "2i", 0.2075, 0.0053, 0.5722], ["O", "2i", 0.24, 0.5042, 0.0942], ["O", "2i", 0.2444, 0.2845, 0.8598], ["O", "2i", 0.3893, 0.2821, 0.1233], ["O", "2i", 0.4224, 0.8237, 0.5811], ["O", "2i", 0.4332, 0.3832, 0.6206], ["O", "2i", 0.4411, 0.8706, 0.1669]]}}, "notes_on_the_results": {"notes": ["DFT reaches this structure both by itself and after a learned potential has taken the relaxation's first steps. No distortion of lower symmetry was looked for, except any that an order of spins or orbitals brings, so the crystal may be unstable against one.", "Through its 10 O, Ba1 shares edges with 4 Ba, 3 U and 4 P, and corners with 2 Ba and 1 P. Through its 8 O, Ba2 shares edges with 3 Ba, 2 U and 2 P, and corners with 2 Ba, 1 U and 3 P. Through its 7 O, U shares edges with 5 Ba and 1 P, and corners with 1 Ba and 3 P. Through its 4 O, P1 shares edges with 2 Ba and 1 U, and corners with 3 Ba and 1 U. Through its 4 O, P2 shares edges with 4 Ba, and corners with 1 Ba and 2 U.", "Another structure of this formula, a measured one (COD 4340349) in space group C2/m, lies 6 meV per atom above the crystal.", "The relaxed crystal is itself among the listed phases, one from the Materials Project, and the Materials Project or the COD lists a sample in its space group.", "No moments survive from a start with parallel spins.", "The band gap is direct, at the zone-boundary point k = (0.5, 0, 0). The conduction bands are as low at the zone-boundary point k = (0, 0, 0.5), to within 0.01 eV. Here k is in the reciprocal axes of the conventional cell."]}, "run_times": {"relaxation_and_ground_state": ["The learned potential PET-OMat, first guess at the structure, which DFT may not use (30 atoms): 13 s on 4 vCPUs (Intel Xeon).", "r²SCAN single point, 3 runs (30 atoms): from 29 s (96 k-points) to 46 s (36 k-points, spin-polarised) on 16 vCPUs (AMD EPYC), summing to 1.9 min.", "r²SCAN single point (30 atoms, 18 k-points): 26 s on 4 vCPUs (AMD EPYC).", "r²SCAN relaxation, 2 runs (30 atoms): 78 s (18 k-points, 11 steps) and 2.4 min (36 k-points, 12 steps) on 16 vCPUs (AMD EPYC).", "r²SCAN single point with band energies, 2 runs (30 atoms, 36 k-points): 23 s (bands at 38 k-points) and 31 s (bands at 108 k-points) on 16 vCPUs (AMD EPYC).", "r²SCAN+SOC single point with band energies, 2 runs (30 atoms, 18 k-points): 2.1 min (bands at 14 k-points) and 37 min (with a search for the band edges over many further k-points) on 16 vCPUs (AMD EPYC).", "Together these used 12 vCPU-hours."]}}